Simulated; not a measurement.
{"formula": "CeMgZn2", "space_group": "Fm-3m", "property": "electron–phonon coupling and superconductivity", "method": {"name": "An attempt at harmonic phonons and their coupling to the electrons by linear response in r²SCAN, without spin–orbit coupling, and then at the isotropic Eliashberg equations, with an assumed μ* of 0.13, the conventional value (arXiv:cond-mat/9604124), which we take at the phonons' root mean square energy", "program": "dft", "known_error": "In our tests on 39 superconductors it gave 0.3 to 5.5 times the measured transition temperature, and typically 1.3 times, on 20 its λ was typically 1.5 times the value inferred from experiment, and a few metals that hardly superconduct, or don't, got transitions of up to 12 K, but no crystal in those tests has f electrons among its bands."}, "notes": ["r²SCAN treats the f electrons of Ce as ordinary band electrons, which is wrong where they are nearly localised. Their repulsion, which is left out, makes them heavier, and can break pairs or bind them without phonons, so the real heat capacity and transition may be quite different. Spin–orbit coupling is left out, which may matter with Ce.", "The remaining notes are on the crystal's structure and ground state.", "r²SCAN leaves the 4f electron of trivalent Ce at the Fermi level, which can make an insulator a metal. A partly filled 4f shell has several states in r²SCAN, and a calculation can end in one that is up to 0.1 eV per atom above the lowest.", "r²SCAN can give a metal moments that are too large, or that the real one lacks, and can choose the wrong order."], "caution": "Some of these results are doubtful; see the notes after them.", "values": {"electron_phonon_coupling_lambda": null, "superconducting_temperature_K": null}, "structure": {"cell": {"a": 6.962}, "sites": [["Ce", "4a", 0, 0, 0], ["Mg", "4b", 0.5, 0.5, 0.5], ["Zn", "8c", 0.25, 0.25, 0.25]], "relaxed_in": "r²SCAN", "starting_structure": "a measured one from the Crystallography Open Database"}, "ground_state": {"method": "r²SCAN", "program": "dft", "energy_above_hull_meV_per_atom": 0, "magnetic_order": "ferromagnetic", "kind_of_order_is_decided_in_this_method": false}, "notes_on_the_results": {"notes": ["No value is given. The ground state has moments, which a run in PBEsol didn't keep, and this calculation is of the crystal without them.", "The run's numbers follow all the same. They may be far off.", "The DFT code relaxed the crystal again in r²SCAN, where its volume is 3.2% smaller. Linear response gave its harmonic phonons and their coupling to the electrons, on a mesh that stands for a supercell 12 Å wide. The electrons' smearing of 0.4 eV, with which the phonons were calculated, can hide a weak charge-density wave. For the sums over the Fermi surface, the phonons and their coupling were interpolated onto a much denser mesh.", "Coupling: λ = 0.16, with 1.03 states per eV per atom at r²SCAN's Fermi level. The phonons that couple have a logarithmic mean of 13.3 meV and a root mean square of 15.9 meV, so λ⟨ω²⟩ = 41 meV². That product goes inversely as the mass of the atoms that move, so it weighs light atoms most, and compares the strength of scattering only between crystals of like masses. The highest phonon is 27.8 meV.", "Phonons under 14.3 meV give half of λ. By wavevector, the 43% of the zone that couples most strongly gives half. The three lowest of the 12 branches give 39%. By the atoms that move, Ce gives 0.05, Mg gives 0.02 and Zn gives 0.09.", "Transition: the isotropic Eliashberg equations give none down to 0.1 K with an assumed repulsion of μ* = 0.13, or even 0.10.", "The coupling makes the electrons 1 + λ = 1.16 times as heavy, and with that their heat capacity over the temperature is γ = 11.31 mJ/(mol K²) per formula unit. The bands alone give a plasma energy of E = 2.7 eV and a Fermi speed of v = 0.23 × 10⁶ m/s, in the mean over directions. With no isotropic transition, no gap, penetration depth or coherence length is given.", "With an eighth of the points on the mesh for the Fermi surface, λ comes out 5% lower. The full mesh's density of states is within 3% of the converged one. The phonons' own mesh wasn't refined. At q = (0.5, 0.5, 0.5) in the reciprocal axes of the cell that is given, where a distortion would double the primitive cell, the phonons are merely interpolated, so an instability there could be missed.", "The remaining notes are on the crystal's structure and ground state.", "The magnetic order is undecided, since an order that lay near or below parallel spins in rougher runs has no final run on this structure."]}, "run_times": {"this_property": ["r²SCAN single point (4 atoms, 5×5×5 k-mesh): 5 s on 4 vCPUs (Intel Xeon).", "r²SCAN relaxation, 3 runs (4 atoms): from 7 s (8×8×8 k-mesh, 2 steps) to 13 s (14×14×14 k-mesh, 2 steps) on 4 vCPUs (Intel Xeon), summing to 28 s.", "r²SCAN DFPT electron–phonon coupling with its ground state, Boltzmann resistivity and Eliashberg equations (4 atoms, 432 k-points, 16-point q-mesh, 8,192-point fine k- and q-mesh): 15 min on 16 vCPUs (Intel Xeon).", "Together these used 4.2 vCPU-hours."]}}